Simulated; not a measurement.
{"series": "The residual resistivity of Ta (bcc) with Ir on sites of Ta", "what_changes": "their number", "about": "These values are gathered from the members' own records, and the series may have further members that aren't given here. A pair of members is compared in the methods that have both. The methods disagree on it if two put it in opposite orders, each by more than any stated margin, and it's otherwise too close to tell if one is within that margin. Signs are counted likewise. A percentage is null where the mean size is within the margin. Agreement between methods doesn't show that they're right.", "quantities": [{"quantity": "the residual resistivity, in µΩ·cm", "methods_and_checks": ["The Kubo–Greenwood formula on plane-wave DFT in VASP, with our own extrapolation from an added scattering rate η to none, in three random supercells of about 200 sites, with their atoms at rest after relaxations by a learned potential and then PBEsol. The cells' scatter leaves a value unsure by several per cent or more, in all the methods alike, so close members' order is unsure. We didn't calculate whether a crystal would hold so much disorder. We compared about 680 of our results with about 3 defects for each 100 sites, in PBEsol, with the dilute limit by another method and program, which they needn't match exactly. In hosts with ample carriers, about 530 defects with no spin gave a median of 0.99 times that limit, with four fifths between 0.78 and 1.22 times, and all between 0.3 and 2.5. Another 70 weak scatterers, whose limit is under 5 µΩ·cm, gave 0.8 to 2.3 times, and 34 that were run with spin 0.2 to 1.9. In semimetals and other hosts with few carriers, 46 gave 0.1 to 3.3 times. That leaves out the cases that we call unresolved and ten whose guests lay in another place, and no larger amount was compared. The functionals share these errors, so their spread is no bound on them. This method narrowly passed its lab check on crystals. r²SCAN (or PBEsol, for three with moments) was off by a factor of 1.32 on average, where our limit for passing is 1.35, against the measured residual resistivities of 21 crystals with 2 to 26% of vacancies or solutes. It gave 0.6 to 1.3 times the measured value, but 3.5 times for one nitride whose perfect crystal is unstable. It put in the right order all ten pairs that differ only in amount, and whose measured values differ by over 20%. None had interstitials or exchanged atoms, and none was of NiAl, TiN, Ru, Mo, Rh or Ir."], "members": [{"member": "3.0 for each 100 of all its sites", "r²SCAN": 6.3, "PBEsol": 6.5, "LDA": 6.7}, {"member": "12.0 for each 100 of all its sites", "r²SCAN": 31.4, "PBEsol": 29.8, "LDA": 28.6}], "agreement": {"margin": 2.0, "all methods": {"on_each_member's_sign": {"agree": 2, "disagree": 0}, "on_each_pair's_order": {"agree": 1, "disagree": 0}}, "PBEsol against r²SCAN": {"on_each_member's_sign": {"agree": 2, "disagree": 0}, "on_each_pair's_order": {"agree": 1, "disagree": 0}, "mean_difference": -0.7, "mean_absolute_difference_as_percent_of_the_mean_size": 4.8, "mean_absolute_difference_in_changes_between_members_as_percent_of_their_mean_size": 7.2}, "LDA against r²SCAN": {"on_each_member's_sign": {"agree": 2, "disagree": 0}, "on_each_pair's_order": {"agree": 1, "disagree": 0}, "mean_difference": -1.2, "mean_absolute_difference_as_percent_of_the_mean_size": 8.5, "mean_absolute_difference_in_changes_between_members_as_percent_of_their_mean_size": 12.7}}}]}